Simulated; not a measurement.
{"formula": "Y4GeSb2Te", "space_group": "P2/m", "property": "relaxed structure and formation energy", "method": {"name": "r²SCAN+rVV10", "program": "dft"}, "notes": ["A learned potential took the relaxation's first steps, and DFT finished it. No distortion of lower symmetry was looked for, except any that an order of spins or orbitals brings, so the crystal may be unstable against one.", "The values with spin–orbit coupling rest on a further run, with no atom moved. All the others leave it out.", "The hull is built from a list of measured and predicted phases of these elements, in the same method. Most of those were relaxed by a learned potential and then loosely by DFT, which in a few left the potential's cell as it was.", "In our tests the cohesive energies of 22 transition metals missed by 0.4 eV per atom on average, and a compound carries its elements' errors in proportion.", "The states at the Fermi level are averaged over about 0.1 eV.", "A label such as Y1 counts that element's sites, in the structure's order.", "The formation energy is relative to hcp Y (ferromagnetic in r²SCAN+rVV10, unlike the real metal; the moments lower that metal by about 40 meV per Y atom), diamond Ge, rhombohedral Sb and trigonal Te.", "Our list of phases has no other structure of this formula, so none was compared."], "structure": {"cell": {"a": 7.457, "b": 4.31, "c": 7.486, "beta": 109.26}, "sites": [["Y", "2m", 0.2476, 0, 0.7653], ["Y", "2n", 0.2389, 0.5, 0.2345], ["Ge", "1a", 0, 0, 0], ["Sb", "1e", 0.5, 0.5, 0], ["Sb", "1g", 0.5, 0, 0.5], ["Te", "1f", 0, 0.5, 0.5]], "relaxed_in": "r²SCAN+rVV10", "before_relaxation": {"source": "a calculated one from the Alexandria database", "space_group": "P2/m", "cell": {"a": 7.503, "b": 4.319, "c": 7.528, "beta": 109.18}, "sites": [["Y", "2m", 0.2471, 0, 0.7649], ["Y", "2n", 0.2388, 0.5, 0.2348], ["Ge", "1a", 0, 0, 0], ["Sb", "1e", 0.5, 0.5, 0], ["Sb", "1g", 0.5, 0, 0.5], ["Te", "1f", 0, 0.5, 0.5]]}}, "values": {"formation_energy_eV_per_atom": -1.384, "energy_above_hull_meV_per_atom": 33, "cohesive_energy_eV_per_atom": 5.08, "band_gap_eV": 0.0, "states_at_fermi_level_per_eV_per_atom": 0.15, "unenhanced_sommerfeld_coefficient_mJ_per_K2_per_mol_of_atoms": 0.35, "density_g_per_cm3": 5.84, "volume_Å3_per_atom": 28.39, "magnetic_order": "none", "formation_energy_with_spin_orbit_eV_per_atom": -1.384, "band_gap_with_spin_orbit_eV": 0.0, "states_at_fermi_level_with_spin_orbit_per_eV_per_atom": 0.14, "dimensions_of_bonding": 3, "is_polar": false, "nearest_neighbours_Å": {"Y–Ge": 2.94, "Y–Sb": 3.02, "Y–Te": 3.08}, "neighbours": {"Y1": "1 Ge at 2.94 Å, 3 Sb (2 at 3.02 and 1 at 3.15 Å) and 2 Te at 3.09 Å", "Y2": "2 Ge at 2.97 Å, 3 Sb (1 at 3.02 and 2 at 3.14 Å) and 1 Te at 3.08 Å", "Ge": "6 Y (2 at 2.94 and 4 at 2.97 Å) [octahedron]", "Sb1": "6 Y at 3.02 Å [octahedron, angles 87 to 93°]", "Sb2": "6 Y (4 at 3.14 and 2 at 3.15 Å) [octahedron, angles 87 to 93°]", "Te": "6 Y (2 at 3.08 and 4 at 3.09 Å) [TeY₆ octahedron, angles 86 to 94°]"}, "lowest_mixture_of_other_formulas": [{"formula": "YSb", "space_group": "Fm-3m", "share_of_atoms": 0.5, "formation_energy_eV_per_atom": -1.405, "structure_is_from": "the Materials Project"}, {"formula": "Y2GeTe", "space_group": "R-3m", "share_of_atoms": 0.5, "formation_energy_eV_per_atom": -1.43, "structure_is_from": "Alexandria"}], "energy_above_that_mixture_meV_per_atom": 33}, "notes_on_the_results": {"notes": ["No lower state came from starting with parallel spins.", "Its electrons could fill whole bands, but these overlap the next by at least 1.16 eV."], "on_the_method": {"known_error": "On compounds with a large volume per atom in our tests, it missed measured formation enthalpies by 0.06 eV per atom and volumes by 1.7% on average. Its competing phases and elements may have used any of our builds. Put on one zero, their energies agreed within 0.13 meV per atom in nine of ten, but about one magnetic run in fifty ended in another state."}}, "run_times": {"relaxation_and_ground_state": ["The learned potential PET-MAD, first guess at the structure, which DFT may not use (8 atoms): 11 s on 4 vCPUs (AMD EPYC).", "r²SCAN+rVV10 single point, 2 runs (8 atoms): 17 s (128 k-points, light settings) and 18 s (48 k-points, spin-polarised) on 4 vCPUs (AMD EPYC).", "r²SCAN+rVV10 single point, 3 runs (8 atoms): from 8 s (128 k-points, spin-polarised, light settings) to 12 s (384 k-points) on 16 vCPUs (AMD EPYC), summing to 28 s.", "r²SCAN+rVV10 relaxation (8 atoms, 168 k-points, 5 steps): 16 s on 16 vCPUs (AMD EPYC).", "r²SCAN+rVV10 single point with band energies (8 atoms, 224 k-points, bands at 311 k-points): 13 s on 16 vCPUs (AMD EPYC).", "r²SCAN+rVV10 single point with density of states (8 atoms, 80 k-points, 640-point k-mesh for the density of states): 10 s on 16 vCPUs (AMD EPYC).", "r²SCAN+rVV10+SOC single point with density of states (8 atoms, 80 k-points, 640-point k-mesh for the density of states): 29 s on 16 vCPUs (AMD EPYC).", "Together these used 29 vCPU-minutes."]}}